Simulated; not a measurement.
{"formula": "In3AlN4", "space_group": "Cm", "property": "Seebeck coefficient against doping and temperature", "of": {"carriers": "electrons"}, "method": {"name": "Boltzmann equation at a constant relaxation time, on r²SCAN's bands with spin–orbit coupling", "program": "The DFT code and BoltzTraP2 26.3.1", "known_error": "In our tests on 18 doped crystals with gaps under 1 eV in r²SCAN, it missed 76 measured coefficients by 24 μV/K in the median, and nine in ten by under 100."}, "notes": ["BoltzTraP2 interpolated the bands from 277 k-points that symmetry leaves distinct, and misses further points near the edges by about 1 meV.", "Each mass is that of one parabolic band with as many electrons and the same conductivity or Seebeck coefficient. Those are of the electrons alone, and count the undoped crystal's own among them.", "The values without an axis are for grains of all orientations side by side. In so low a symmetry the axes are the conductivity's principal ones, which are found anew at each doping and temperature.", "While one sign of carrier conducts, the coefficient depends on how the relaxation time changes with energy, and not on its length. The second set of values has scattering in proportion to the density of states, which in doped crystals missed measurements by more, nearly always falling short, and sometimes had the wrong sign.", "The highest power factor is sought among the dopings of 10¹⁷ to 10²¹ per cm³ that give the coefficient the carriers' own sign, and leave the Fermi level within 0.5 eV of the gap.", "Doping only moves the Fermi level in the static crystal's bands, which is crude at 10²¹ per cm³. Phonon drag and polarons are left out, and whether the crystal can be so doped or so heated isn't calculated."], "caution": "Some of these results are doubtful; see the notes after them.", "structure": {"cell": {"a": 12.596, "b": 3.421, "c": 5.952, "beta": 117.86}, "sites": [["In", "2a", 0, 0, 0], ["In", "2a", 0.2424, 0, 0.9055], ["In", "2a", 0.4867, 0, 0.4897], ["Al", "2a", 0.7442, 0, 0.4169], ["N", "2a", 0.1964, 0, 0.2227], ["N", "2a", 0.4326, 0, 0.0973], ["N", "2a", 0.6818, 0, 0.6555], ["N", "2a", 0.9157, 0, 0.5901]], "relaxed_in": "r²SCAN", "starting_structure": "an ordered model of a disordered alloy, made by putting other elements into a structure from the Materials Project or the Crystallography Open Database and relaxing it with the learned potential PET-OMat"}, "values": {"net_doping_per_cm3": [1e+18, 1e+19, 1e+20, 1e+21], "seebeck_coefficient_microvolt_per_K": {"300 K": [-215, -74, -23, null], "600 K": [-307, -136, -45, null], "900 K": [-341, -184, -68, null]}, "seebeck_coefficient_with_scattering_by_density_of_states_microvolt_per_K": {"300 K": [-162, -37, -4, null], "600 K": [-246, -81, -10, null], "900 K": [-287, -120, -17, null]}, "seebeck_coefficient_by_axis_microvolt_per_K": {"best conducting": {"300 K": [-214, -73, -23, null], "600 K": [-305, -134, -46, null], "900 K": [-332, -182, -68, null]}, "second": {"300 K": [-216, -75, -22, null], "600 K": [-308, -137, -44, null], "900 K": [-349, -186, -66, null]}, "third": {"300 K": [-215, -74, -23, null], "600 K": [-308, -137, -46, null], "900 K": [-341, -186, -69, null]}}, "conductivity_over_relaxation_time_1e18_per_ohm_m_s": {"300 K": [0.23, 2.0, 13, null], "600 K": [0.21, 1.9, 13, null], "900 K": [0.22, 1.8, 12, null]}, "conductivity_over_relaxation_time_by_axis_1e18_per_ohm_m_s": {"best conducting": {"300 K": [0.25, 2.1, 13, null], "600 K": [0.22, 2.0, 13, null], "900 K": [0.23, 1.8, 13, null]}, "second": {"300 K": [0.24, 2.1, 13, null], "600 K": [0.22, 2.0, 13, null], "900 K": [0.22, 1.8, 12, null]}, "third": {"300 K": [0.22, 1.9, 12, null], "600 K": [0.19, 1.8, 12, null], "900 K": [0.2, 1.6, 12, null]}}, "undoped_seebeck_coefficient_microvolt_per_K": {"600 K": -511, "900 K": -340}, "undoped_seebeck_coefficient_with_scattering_by_density_of_states_microvolt_per_K": {"600 K": -584, "900 K": -370}, "undoped_seebeck_coefficient_by_axis_microvolt_per_K": {"best conducting": {"600 K": -433, "900 K": -300}, "second": {"600 K": -584, "900 K": -387}, "third": {"600 K": -529, "900 K": -337}}, "undoped_conductivity_over_relaxation_time_1e18_per_ohm_m_s": {"600 K": 0.0042, "900 K": 0.087}, "undoped_conductivity_over_relaxation_time_by_axis_1e18_per_ohm_m_s": {"best conducting": {"600 K": 0.0047, "900 K": 0.094}, "second": {"600 K": 0.0041, "900 K": 0.087}, "third": {"600 K": 0.0038, "900 K": 0.081}}, "undoped_carriers_of_each_sign_per_cm3": {"600 K": 1.8e+16, "900 K": 4.2e+17}, "fermi_level_above_the_conduction_band_bottom_eV": {"300 K": [0.01, 0.14, 0.49, null], "600 K": [-0.05, 0.11, 0.48, null], "900 K": [-0.12, 0.08, 0.46, null]}, "conductivity_mass_in_electron_masses": {"300 K": [0.12, 0.14, 0.22, null], "600 K": [0.13, 0.15, 0.22, null], "900 K": [0.15, 0.16, 0.23, null]}, "seebeck_mass_in_electron_masses": {"300 K": [0.11, 0.12, 0.16, null], "600 K": [0.12, 0.12, 0.16, null], "900 K": [0.12, 0.13, 0.17, null]}, "highest_power_factor_over_relaxation_time_1e10_W_per_m_K2_s": {"300 K": 1.3, "600 K": 3.5, "900 K": 6.4}, "doping_at_that_power_factor_per_cm3": {"300 K": 3e+18, "600 K": 1e+19, "900 K": 2e+19}, "seebeck_coefficient_at_that_power_factor_microvolt_per_K": {"300 K": -134, "600 K": -134, "900 K": -129}, "gap_of_these_bands_eV": 0.74}, "ground_state": {"method": "r²SCAN", "program": "dft", "energy_above_hull_meV_per_atom": 69, "magnetic_order": "none"}, "notes_on_the_results": {"notes": ["The undoped crystal's own electrons and holes change the coefficient by 10 μV/K or more up to 10¹⁸ per cm³ at 900 K, and the second set's often at heavier doping and lower temperature too. Those values hang on the gap, and on giving electrons and holes the same relaxation time. r²SCAN usually makes a gap too narrow. HSE06 gives these bands a gap of 1.42 eV.", "The bands have a gap of 0.74 eV, against a gap of 0.73 eV without spin–orbit coupling.", "Within 0.3 eV of their bottom, the conduction bands have minima at Γ (one valley).", "The undoped values hang on the gap, and the coefficient above all on the assumption that electrons and holes have the same relaxation time. At 600 K they hold only for a perfect crystal, since a real one's defects can outnumber so few carriers. At 300 K the gap is too wide for the sums to give them.", "A null Seebeck coefficient at one doping is where the Fermi level would lie over 0.5 eV beyond the gap, which wasn't calculated.", "The remaining notes are on the crystal's structure and ground state.", "At its size, the gap in r²SCAN is typically 20 to 40% too narrow, by our tests, and can be under half the real one."]}, "run_times": {"this_property": ["r²SCAN+SOC single point with band energies, 4 runs (8 atoms, 160 k-points): from 8 s (bands at 22 k-points) to 21 s (bands at 116 k-points) on 16 vCPUs (AMD EPYC), summing to 55 s.", "BoltzTraP2, band interpolation and Boltzmann transport (8 atoms, 12 bands, 277 irreducible k-points): 46 s on 4 vCPUs (AMD EPYC).", "BoltzTraP2, band interpolation and search for valleys (8 atoms, 12 bands, 277 irreducible k-points): 36 s on 4 vCPUs (AMD EPYC).", "Together these used 20 vCPU-minutes."]}}